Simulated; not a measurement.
{"formula": "Cu2CdGeSe2S2", "space_group": "Fmm2", "property": "point defect", "of": {"defect": "Mg on Cu's site"}, "method": {"name": "HSE06 supercell at one k-point, with the atoms held where r²SCAN left them after a search in PBEsol, and corrected for its size", "program": "VASP 6.6.1, with our DFT code for the band gap and the permittivities, and pydefect 0.10.1 for the correction"}, "notes": ["Charges from +1 to −1 were calculated, in a supercell of 48 atoms whose images lie 10.4 Å apart. There, at one mean-value k-point, away from Γ, VASP relaxed eight defect structures with PBEsol, and then, with r²SCAN, the best at each charge that the defect held. A relaxation stops, often at its first step in the second functional, once it is predicted to gain under 4 meV more in the first or 8 meV in the second, and that gain is counted. One that runs out of steps may have up to 50 meV left. The size correction (after Kumagai and Oba) uses a static permittivity of 11.3 to 11.8 by axis, from our DFT code's perturbation theory with r²SCAN. That functional gives this crystal a direct gap of only 0.48 eV, so the permittivity is a rough one, from a coarse k-mesh that avoids the points of high symmetry.", "Only the nearest neighbours are listed, so longer bonds may be left out.", "A shallow level's depth isn't the hybrid's own, since the model takes its mass and permittivity from the study in r²SCAN.", "The remaining notes are on the crystal's structure and ground state.", "r²SCAN puts Cu's and Ag's filled d levels too high, so such a compound's gap is typically 0.6 to 1.1 eV too narrow, and can close."], "caution": "Some of these results are doubtful; see the notes after them.", "structure": {"cell": {"a": 7.944, "b": 7.976, "c": 10.792}, "sites": [["Cu", "8b", 0.25, 0.25, 0], ["Cd", "4a", 0, 0, 0.228], ["Ge", "4a", 0, 0, 0.7329], ["Se", "8c", 0, 0.2324, 0.8714], ["S", "8d", 0.2248, 0, 0.6024]], "relaxed_in": "r²SCAN", "starting_structure": "a calculated one from the Open Quantum Materials Database"}, "values": {"host_band_gap_eV": 1.22, "stable_charges": [1, 0], "transition_levels": [{"charges": "+1/0", "above_valence_band_eV": 1.21, "below_conduction_band_eV": 0.01, "kind": "shallow donor"}]}, "ground_state": {"method": "r²SCAN", "program": "our DFT code", "energy_above_hull_meV_per_atom": 16, "magnetic_order": "none"}, "notes_on_the_results": {"notes": ["VASP then ran HSE06 on two of the defect's structures and on the perfect cell, with the atoms held. Those are the states that were stable in r²SCAN or might become so, and the hybrid hasn't tested any other charge. The valence-band top is the perfect cell's highest level, moved by r²SCAN's step from its k-point to the true top, and the gap of 1.2 eV is HSE06's by our DFT code.", "As the Fermi level rises through the gap, the defect's charge goes from +1 to 0. (+1/0) is shallow: no deeper state of its electron was found, and a hydrogen-like model with a calculated band mass of 0.13 free-electron masses binds it by roughly 0.013 eV. No negative state was found to be stable in the gap.", "Counting from the valence-band top, the study from r²SCAN's energies, in the same gap, has (+1/0) shallow, about 0.013 eV from the conduction-band bottom by a hydrogen-like model.", "At a charge of +1, it has 2 S at 2.43 Å and 2 Se at 2.52 Å, where Cu had 2 S at 2.29 Å and 2 Se at 2.43 Å.", "In HSE06 some of the charge is in a band at a charge of 0, so that state is left out.", "At a charge of −1 the extra electrons spread widely from each of the search's usual starting structures that settled in PBEsol, whose conduction band lies too low. So three distorted starting structures were relaxed again at a k-point where that band lies 0.24 eV higher. None gave a settled structure with those electrons localised in the gap. A DX centre isn't ruled out.", "These further numbers aren't settled. A state at a charge of 0 isn't counted, since some of the charge is in a band. If it is counted, then by HSE06's own states, at +1 and 0, (+1/0) lies 0.65 eV inside the conduction band. The energy of so spread an electron depends on the cell. At its one k-point, the perfect crystal's lowest empty level lies 0.89 eV above the conduction-band bottom, and the electron gains up to 0.13 eV by exchange with itself."], "on_the_method": {"known_error": "Twenty donors' levels were 0.13 eV from measured ones on average, but the eight deeper than 0.1 eV were 0.3 off and the worst 1.2."}}, "run_times": {"this_property": ["Our DFT code, r²SCAN single point (8 atoms, 4×4×4 k-mesh): 10 s on 4 vCPUs (Intel Xeon).", "Our DFT code, HSE06 single point with band energies (8 atoms, 5×5×5 k-mesh, bands at 2 k-points): 1.7 min on 16 vCPUs (Intel Xeon).", "Our DFT code, r²SCAN single point with band energies (8 atoms, 5×5×5 k-mesh, bands at 4 k-points): 13 s on 4 vCPUs (Intel Xeon).", "Our DFT code, r²SCAN DFPT permittivity and Born charges with their ground state (8 atoms, 4×4×4 k-mesh): 14 min on 4 vCPUs (Intel Xeon).", "Our DFT code, r²SCAN DFPT Γ-point phonons with their ground state (8 atoms, 4×4×4 k-mesh): 67 s on 16 vCPUs (Intel Xeon).", "pydefect, finite-size charge corrections, 8 runs: 2 s each on 4 vCPUs, summing to 16 s.", "Its runs, timed or not, include those on the perfect crystal, and the semilocal search for the defect's structures."]}}